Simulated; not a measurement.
{"material": "amorphous SiO₂/largely crystalline HfO₂ with an oxide layer of 75% Ce and 25% V", "family": "dipole layers between amorphous silica and largely crystalline hafnia", "design": {"dopant": "V", "codopant": "Ce", "share": 75}, "added_cations_1e14_per_cm2": {"Ce": 5.44, "V": 1.81}, "method": "Learned potentials made this structure. NEP89 quenched the two films, and PET-MAD relaxed them, and then, with every mass set to 25 u, melted the middle of the stack at 5000 K, held it at 3200 K for 4.5 ps, cooled it to 1400 K in 9 ps and then to 100 K, and relaxed it. r²SCAN at 500 eV (PAW, Γ point, dipole correction) then relaxed it for up to 12 steps, towards 0.12 eV/Å. Atoms tagged 0 stayed where the potentials put them, and those tagged 2 moved as one body. The undoped stacks' and crystalline oxides' values were calculated beforehand in the DFT code, with the same PAW files. A threshold shift is the vacuum step of a blank, which is the same stack with a layer of HfO₂, less this stack's.", "check_against_measurements": "This method missed its check: for six elements, differences between mean shifts were 0.32 V off, where 0.25 was allowed and predicting no change gives 0.44. That supports a large change's direction, and not its size. The other quantities are unchecked. No measured shift was compared for Ce. No measured shift was compared for V.", "limits": "There is no silicon channel, gate metal or fixed charge, and the layer was put at the interface by hand. The potentials have no explicit long-range electrostatics. PET-MAD's energies favour large dipoles more than r²SCAN's do, so it probably exaggerates differences between layers. The slab's free faces can set its gap. The melt's height is fixed by an assumed volume for each oxide, which the added thickness mostly repeats.", "note": "This is one small glass. Its step scatters from glass to glass by 0.6 to 1.2 V, depending on the layer, so only the mean of many is a prediction. A state's shares are as the DFT code divides it among the atoms, and another division would give other shares.", "zero_of_the_shifts": "The blank only adds HfO₂ to HfO₂, which should shift nothing, yet its vacuum step lies 0.26 ± 0.05 V from that of the stack with no layer, for an unknown cause. So the zero of these shifts is unsure by about that much, and those from the blank were mostly more negative than the measured ones.", "threshold_shift_of_all_cells_V": {"mean": -0.461, "standard_error": 0.061, "cells": 122, "mean_from_the_stack_with_no_layer": -0.198}, "r2SCAN": {"vacuum_step_hafnia_less_silica_eV": -0.809, "slab_gap_eV": 1.315, "highest_filled_state_shares": {"O": 0.95, "Si": 0.0, "Hf": 0.05, "Ce": 0.0, "V": 0.0}, "lowest_empty_state_shares": {"O": 0.04, "Si": 0.0, "Hf": 0.0, "Ce": 0.95, "V": 0.01}, "threshold_shift_V": -0.586, "largest_force_left_eV_per_angstrom": 0.071, "dopants": {"Ce": {"effective_coordination_number": 4.72, "oxygen_bond_angstrom": 2.214, "share_of_its_oxygens_on_Si": 0.54, "share_of_its_oxygens_on_Hf": 0.42}, "V": {"effective_coordination_number": 3.98, "oxygen_bond_angstrom": 1.709, "share_of_its_oxygens_on_Si": 0.0, "share_of_its_oxygens_on_Hf": 0.5}}, "Si_O_Si_bridges": 39, "oxygens_on_one_Si": 18, "O_O_bonds": 0}, "structure_from_the_learned_potentials": {"cell_angstrom": [10.5, 10.5, 30.0], "elements": "O O Si O Si O O O O O Si Si O O O O O O O Si O O Si O O O O O Si O O O O Si O Si O Si O O Si O O O Si O O O Si O Si Si Si Si Si O O O O O O O O O Si Si Si Si O Si O Si O O O Hf O O O O O O O Hf Hf O O O O O Hf Hf O O O O O O Hf Hf O O Hf O Hf O O Hf Hf O Hf Hf O O Hf O Hf O O Hf O O O O O O Hf O Hf O O Hf O O O Hf O Hf Hf O O Hf Hf O O O O Ce O Ce V O Ce O O O Ce O O O O O Ce O V Ce O O O", "tags": "1110110010000111110001001100101010111010100110110100000000110000011111112122121211122221112122111121111112211221122212222121222211221112112221121111111111111111111111111", "positions_angstrom": [[4.076, 0.888, 12.279], [10.113, 3.901, 9.243], [1.381, 0.704, 9.485], [2.556, 7.418, 8.871], [3.76, 1.991, 11.089], [1.213, 0.215, 14.945], [2.048, 0.667, 8.044], [3.734, 3.728, 6.11], [1.438, 9.659, 9.982], [0.396, 8.59, 7.826], [4.088, 7.032, 8.52], [5.14, 9.681, 6.991], [4.251, 5.845, 7.433], [2.567, 8.628, 13.059], [7.453, 6.623, 16.848], [8.39, 4.8, 12.372], [0.378, 7.396, 10.311], [4.797, 7.769, 12.189], [7.866, 5.01, 7.721], [4.957, 4.532, 6.794], [5.914, 10.472, 8.193], [7.962, 10.461, 9.885], [1.022, 4.642, 8.684], [4.654, 8.32, 7.73], [1.636, 6.166, 18.581], [6.088, 8.895, 10.249], [7.579, 8.41, 8.022], [7.849, 2.363, 8.46], [7.662, 6.157, 12.911], [9.134, 9.117, 5.949], [0.293, 8.055, 16.613], [1.551, 3.405, 7.772], [7.075, 4.249, 10.125], [1.189, 8.236, 9.174], [10.131, 9.334, 13.369], [2.413, 4.635, 11.439], [6.757, 2.769, 12.508], [7.139, 3.821, 8.54], [1.292, 1.217, 18.337], [9.204, 5.132, 5.578], [3.858, 4.047, 17.144], [6.347, 9.361, 5.916], [3.873, 10.435, 6.318], [2.004, 4.959, 9.896], [5.759, 7.47, 10.945], [7.524, 7.031, 5.835], [1.154, 3.939, 12.205], [2.285, 1.625, 10.466], [2.306, 0.413, 6.46], [1.064, 6.748, 14.306], [7.704, 5.474, 6.172], [7.001, 9.549, 9.016], [0.225, 5.644, 5.966], [2.143, 3.384, 6.23], [7.676, 8.526, 6.396], [5.615, 3.677, 8.011], [6.231, 4.824, 5.766], [2.024, 1.841, 5.726], [4.948, 6.618, 9.826], [10.376, 1.271, 9.291], [0.423, 7.21, 5.51], [0.58, 5.734, 7.559], [1.295, 9.807, 5.794], [1.266, 4.502, 5.401], [0.193, 8.676, 6.234], [1.024, 2.741, 13.303], [7.694, 3.633, 11.507], [9.307, 2.466, 9.413], [2.689, 6.124, 12.081], [10.342, 0.282, 14.026], [9.781, 5.696, 16.35], [3.503, 7.263, 12.995], [9.137, 6.948, 22.764], [4.196, 7.725, 16.663], [7.388, 9.701, 24.538], [5.64, 8.412, 24.158], [4.043, 8.408, 20.584], [2.142, 4.428, 22.575], [2.461, 4.511, 16.426], [3.891, 2.018, 24.597], [4.8, 0.165, 18.572], [3.633, 3.585, 11.497], [7.102, 6.826, 11.523], [9.144, 3.169, 24.162], [0.389, 0.584, 23.064], [5.645, 4.42, 22.578], [0.393, 2.018, 24.591], [1.969, 8.955, 18.612], [6.236, 8.704, 18.445], [8.262, 4.382, 18.471], [9.138, 8.413, 24.157], [7.361, 7.037, 18.872], [3.885, 9.702, 24.532], [7.389, 7.26, 24.585], [0.207, 1.383, 12.829], [9.308, 6.484, 19.358], [0.361, 8.503, 20.616], [5.784, 5.941, 18.9], [7.389, 5.829, 23.058], [2.956, 0.096, 13.809], [3.7, 0.522, 20.82], [5.087, 4.738, 16.408], [5.626, 9.543, 20.242], [9.152, 0.678, 15.021], [0.324, 7.795, 18.691], [3.886, 7.262, 24.584], [3.889, 4.457, 24.53], [2.228, 4.99, 20.089], [5.312, 9.606, 16.777], [0.385, 9.703, 24.529], [3.888, 5.831, 23.058], [5.526, 4.669, 20.321], [5.552, 2.724, 19.948], [7.393, 2.016, 24.599], [3.89, 0.584, 23.07], [0.391, 4.459, 24.526], [5.645, 6.56, 15.72], [5.643, 9.671, 22.58], [2.14, 6.95, 22.76], [5.644, 3.166, 24.165], [2.142, 1.698, 22.776], [7.293, 8.161, 20.66], [5.639, 6.944, 22.768], [0.539, 0.527, 20.856], [2.137, 9.674, 22.574], [9.142, 4.423, 22.575], [2.142, 3.17, 24.16], [5.642, 1.695, 22.783], [2.346, 9.36, 20.471], [4.043, 10.273, 15.29], [9.14, 1.699, 22.778], [7.391, 0.581, 23.071], [7.366, 5.392, 20.918], [6.596, 8.525, 15.571], [3.863, 5.617, 20.974], [2.138, 8.414, 24.154], [9.022, 8.883, 18.569], [4.003, 1.87, 19.219], [0.388, 5.833, 23.052], [7.394, 4.457, 24.533], [9.133, 9.674, 22.578], [8.849, 9.367, 20.523], [9.162, 4.722, 20.314], [0.39, 7.263, 24.58], [2.182, 2.877, 20.145], [10.319, 3.19, 17.257], [7.974, 3.629, 15.754], [6.516, 0.726, 11.441], [3.689, 2.398, 17.158], [7.252, 1.746, 14.848], [9.036, 4.298, 16.906], [3.793, 4.242, 18.785], [0.384, 7.512, 12.507], [3.874, 6.638, 14.415], [7.399, 0.241, 20.843], [6.534, 5.976, 14.02], [8.83, 7.887, 15.704], [6.411, 0.78, 16.336], [0.302, 3.25, 14.647], [8.853, 7.047, 13.55], [5.078, 1.79, 10.205], [9.926, 2.835, 19.916], [2.158, 6.813, 16.142], [6.932, 0.182, 13.287], [0.785, 1.868, 19.799], [1.442, 2.344, 16.206], [8.722, 2.473, 10.948], [0.46, 5.389, 20.948], [2.458, 2.185, 13.885]]}, "structure_after_r2SCAN": {"cell_angstrom": [10.5, 10.5, 30.0], "elements": "O O Si O Si O O O O O Si Si O O O O O O O Si O O Si O O O O O Si O O O O Si O Si O Si O O Si O O O Si O O O Si O Si Si Si Si Si O O O O O O O O O Si Si Si Si O Si O Si O O O Hf O O O O O O O Hf Hf O O O O O Hf Hf O O O O O O Hf Hf O O Hf O Hf O O Hf Hf O Hf Hf O O Hf O Hf O O Hf O O O O O O Hf O Hf O O Hf O O O Hf O Hf Hf O O Hf Hf O O O O Ce O Ce V O Ce O O O Ce O O O O O Ce O V Ce O O O", "tags": "1110110010000111110001001100101010111010100110110100000000110000011111112122121211122221112122111121111112211221122212222121222211221112112221121111111111111111111111111", "positions_angstrom": [[3.894, 1.04, 12.282], [10.127, 3.894, 9.259], [1.334, 0.714, 9.465], [2.556, 7.418, 8.871], [3.619, 2.105, 11.061], [0.932, 0.317, 14.784], [2.048, 0.667, 8.044], [3.734, 3.728, 6.11], [1.43, 9.667, 9.981], [0.396, 8.59, 7.826], [4.088, 7.032, 8.52], [5.14, 9.681, 6.991], [4.251, 5.845, 7.433], [2.451, 8.781, 13.051], [7.053, 6.74, 16.966], [8.237, 4.788, 12.472], [0.34, 7.39, 10.274], [4.675, 7.926, 12.146], [7.866, 5.01, 7.721], [4.957, 4.532, 6.794], [5.914, 10.472, 8.193], [7.925, 10.473, 9.905], [1.022, 4.642, 8.684], [4.654, 8.32, 7.73], [1.221, 6.327, 18.547], [6.08, 8.878, 10.227], [7.579, 8.41, 8.022], [7.849, 2.363, 8.46], [7.578, 6.194, 12.966], [9.134, 9.117, 5.949], [-0.127, 8.063, 16.619], [1.551, 3.405, 7.772], [7.054, 4.256, 10.122], [1.189, 8.236, 9.174], [10.021, 9.591, 12.905], [2.352, 4.779, 11.434], [6.64, 2.746, 12.441], [7.139, 3.821, 8.54], [0.913, 1.369, 18.273], [9.204, 5.132, 5.578], [3.431, 4.215, 17.119], [6.347, 9.361, 5.916], [3.873, 10.435, 6.318], [2.0, 5.021, 9.873], [5.662, 7.503, 10.96], [7.524, 7.031, 5.835], [1.068, 4.157, 12.21], [2.159, 1.724, 10.43], [2.306, 0.413, 6.46], [0.925, 6.942, 14.306], [7.704, 5.474, 6.172], [7.001, 9.549, 9.016], [0.225, 5.644, 5.966], [2.143, 3.384, 6.23], [7.676, 8.526, 6.396], [5.615, 3.677, 8.011], [6.231, 4.824, 5.766], [2.024, 1.841, 5.726], [4.899, 6.612, 9.848], [10.318, 1.243, 9.263], [0.423, 7.21, 5.51], [0.58, 5.734, 7.559], [1.295, 9.807, 5.794], [1.266, 4.502, 5.401], [0.193, 8.676, 6.234], [0.893, 2.939, 13.269], [7.631, 3.634, 11.514], [9.293, 2.472, 9.428], [2.603, 6.284, 12.039], [10.155, 0.455, 13.739], [9.23, 5.701, 16.165], [3.385, 7.427, 12.966], [8.685, 7.218, 22.716], [3.822, 7.898, 16.652], [6.935, 9.97, 24.49], [5.188, 8.681, 24.11], [3.602, 8.654, 20.572], [1.689, 4.698, 22.527], [2.046, 4.68, 16.394], [3.439, 2.288, 24.549], [4.418, 0.393, 18.544], [3.536, 3.688, 11.526], [6.917, 6.765, 11.596], [8.691, 3.439, 24.115], [-0.063, 0.854, 23.016], [5.193, 4.689, 22.53], [-0.059, 2.288, 24.544], [1.535, 9.104, 18.581], [5.812, 8.885, 18.494], [7.832, 4.419, 18.43], [8.686, 8.682, 24.109], [6.922, 7.235, 18.977], [3.432, 9.972, 24.484], [6.936, 7.53, 24.537], [0.174, 1.599, 12.654], [8.881, 6.577, 19.224], [-0.082, 8.708, 20.606], [5.314, 6.164, 18.86], [6.937, 6.099, 23.01], [2.758, 0.273, 13.782], [3.26, 0.755, 20.773], [4.675, 4.903, 16.417], [5.195, 9.789, 20.255], [8.885, 0.86, 14.614], [-0.121, 7.956, 18.713], [3.434, 7.532, 24.536], [3.437, 4.727, 24.482], [1.776, 5.169, 20.086], [5.015, 9.782, 16.816], [-0.068, 9.973, 24.481], [3.435, 6.101, 23.01], [5.07, 4.896, 20.282], [5.118, 2.945, 19.945], [6.941, 2.286, 24.551], [3.438, 0.854, 23.022], [-0.061, 4.728, 24.478], [5.305, 6.712, 15.765], [5.191, 9.94, 22.532], [1.688, 7.22, 22.712], [5.191, 3.436, 24.117], [1.69, 1.968, 22.728], [6.902, 8.43, 20.703], [5.187, 7.214, 22.72], [0.099, 0.747, 20.789], [1.684, 9.944, 22.526], [8.689, 4.693, 22.527], [1.69, 3.44, 24.112], [5.19, 1.965, 22.735], [1.903, 9.576, 20.44], [3.814, 10.533, 15.295], [8.688, 1.968, 22.731], [6.938, 0.851, 23.023], [6.927, 5.666, 20.825], [6.236, 8.616, 15.612], [3.405, 5.841, 20.924], [1.686, 8.684, 24.106], [8.6, 9.037, 18.58], [3.593, 2.081, 19.196], [-0.064, 6.103, 23.005], [6.942, 4.726, 24.485], [8.681, 9.943, 22.53], [8.424, 9.669, 20.487], [8.72, 4.892, 20.284], [-0.063, 7.532, 24.532], [1.733, 3.056, 20.113], [9.948, 3.296, 17.218], [7.544, 3.538, 15.776], [6.341, 0.751, 11.321], [3.29, 2.568, 17.116], [6.875, 1.683, 14.734], [8.575, 4.292, 16.878], [3.338, 4.413, 18.757], [0.276, 7.677, 12.44], [3.754, 6.765, 14.361], [6.951, 0.512, 20.794], [6.61, 6.176, 14.246], [8.422, 7.734, 15.681], [6.299, 0.775, 16.42], [0.044, 3.388, 14.562], [8.782, 7.176, 13.419], [4.901, 1.856, 10.143], [9.488, 3.017, 19.895], [1.833, 6.999, 16.21], [6.517, 0.149, 13.211], [0.352, 2.064, 19.711], [1.087, 2.452, 16.159], [8.7, 2.519, 10.96], [0.001, 5.613, 20.9], [2.281, 2.377, 13.952]]}, "run_times": ["melt and quench of 2 cells with the learned potential PET-MAD, 64 runs (169 atoms): 2,076 to 7,426 s each on 4 vCPUs (AMD EPYC, Intel Xeon).", "r²SCAN relaxation, 126 runs (169 atoms): 527 to 4,284 s each on 16 vCPUs (AMD EPYC, Intel Xeon).", "HSE06 single point, 4 runs (169 atoms): 1,064 to 1,341 s each on 16 vCPUs (AMD EPYC, Intel Xeon).", "r²SCAN relaxation, with no result as it passed its time limit: 21,604 s on 16 vCPUs (Intel Xeon)."]}